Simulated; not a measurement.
{"material": "amorphous Ge₄₉Se₅₁", "nominal_atomic_percent": {"Ge": 49.0, "Se": 51.0}, "how_its_cells_were_made": "A learned potential (a NEP) cooled 6 melts of about 100 atoms (starting temperature 1200 K) at 0.7 K/ps, under 0.3 GPa, and another, PET-MAD, annealed them. VASP, in r²SCAN+rVV10 without spin, then relaxed each glass's atoms and volume at 0 K. The melts were cooled under a load, which was chosen to bring six trial glasses near their measured densities. So fast a quench leaves more disorder than a real glass has, and the composition may really crystallise or unmix.", "cell": "Number 6 of 6. One cell's values scatter about the glass's.", "atoms_in_the_cell": {"Ge": 49, "Se": 51}, "structure": {"method": "A learned potential's quench, last relaxed in r²SCAN+rVV10 by our DFT code.", "cubic_cell_side_angstrom": 13.913, "positions_angstrom": {"Ge": [[13.14, 11.36, 2.2], [3.65, 11.84, 2.07], [5.36, 4.78, 2.73], [5.38, 12.29, 3.79], [11.95, 6.85, 13.06], [8.05, 2.76, 9.81], [1.1, 7.7, 11.89], [5.25, 1.58, 1.44], [8.79, 9.58, 10.95], [6.91, 13.41, 11.33], [12.71, 4.0, 8.07], [12.25, 12.68, 8.98], [8.94, 6.33, 9.5], [8.43, 10.2, 5.45], [7.85, 6.38, 4.8], [2.71, 7.26, 8.88], [9.52, 3.44, 12.3], [2.73, 4.35, 4.97], [12.17, 3.3, 0.74], [13.24, 6.02, 3.01], [0.39, 9.26, 1.28], [7.1, 1.84, 4.45], [10.62, 8.89, 6.21], [1.53, 0.88, 6.7], [5.63, 2.79, 12.66], [4.8, 11.6, 6.13], [9.85, 11.62, 11.9], [3.8, 9.4, 8.43], [12.66, 11.85, 5.99], [1.42, 2.19, 12.83], [3.22, 11.67, 9.6], [9.45, 12.57, 0.4], [1.11, 0.69, 1.1], [4.44, 8.63, 2.67], [1.3, 0.31, 3.8], [1.02, 1.22, 9.3], [6.59, 1.81, 7.05], [11.79, 1.67, 5.9], [11.57, 0.28, 13.41], [2.91, 5.9, 0.28], [3.18, 4.13, 8.5], [8.5, 5.51, 7.21], [6.87, 6.45, 10.98], [7.84, 11.85, 3.64], [4.31, 5.99, 10.6], [10.22, 3.68, 7.17], [7.07, 10.35, 9.3], [2.22, 7.75, 1.93], [11.51, 5.68, 4.73]], "Se": [[1.71, 0.23, 11.38], [10.67, 12.23, 7.24], [12.14, 6.24, 6.92], [3.35, 13.68, 0.55], [4.17, 10.12, 0.63], [1.58, 11.73, 3.4], [2.03, 5.87, 7.06], [13.65, 12.79, 0.14], [3.48, 2.48, 6.64], [0.28, 5.72, 12.81], [7.11, 11.62, 7.17], [6.01, 8.36, 8.65], [12.8, 2.49, 12.49], [8.53, 10.66, 1.7], [5.82, 1.41, 10.4], [4.94, 5.49, 4.92], [3.54, 3.38, 2.07], [0.51, 7.83, 9.61], [5.5, 11.44, 10.86], [6.78, 8.57, 4.97], [10.01, 7.48, 4.14], [12.31, 7.73, 1.55], [8.97, 13.13, 10.24], [1.2, 7.0, 4.0], [0.29, 11.86, 7.84], [1.1, 3.59, 9.73], [0.11, 4.01, 2.03], [7.4, 8.33, 12.4], [10.52, 4.78, 10.45], [8.78, 0.13, 3.98], [10.36, 3.56, 4.59], [12.42, 1.1, 9.33], [3.92, 13.13, 7.73], [6.62, 4.14, 8.1], [3.72, 3.98, 11.81], [4.93, 0.72, 3.97], [10.27, 8.3, 9.64], [13.84, 2.99, 6.03], [0.29, 9.67, 12.82], [5.48, 6.65, 1.25], [7.29, 3.37, 2.45], [3.49, 7.69, 12.3], [7.26, 13.63, 13.63], [12.78, 13.66, 4.33], [12.07, 11.35, 10.94], [10.58, 5.01, 0.32], [12.58, 9.8, 4.9], [3.49, 9.65, 6.08], [7.31, 4.65, 12.67], [9.0, 1.57, 7.81], [11.07, 1.45, 1.62]]}}, "density": {"method": "The volume that VASP's r²SCAN+rVV10 gave after the learned potential's quench.", "known_error": "It was about 4% under the measured density in 32 chalcogenide glasses and films.", "g_per_cm3": 4.68}, "thermal_conductivity": {"method": "Calculated by the harmonic theory of Allen and Feldman, in r²SCAN+rVV10 without spin, by our plane-wave PAW DFT code. That relaxed the cell's atoms again at its volume, to 0.003 eV/Å, and found its force constants by perturbation theory, at 300 eV and Γ. They were interpolated to 4×4×4 wavevectors. The long-ranged forces of the Born charges are left out in this cell, where the filled and empty levels at that k-point, which may be a defect's, lie within 0.5 eV, and the levels there are smeared by 0.05 eV. A mode's diffusivity sums its couplings to the others by the heat flux, and we gave that sum's delta function a Gaussian's standard deviation of 0.42 meV, which is four spacings of the lower half of the modes. The modes have Bose–Einstein statistics, and the structure is frozen at every temperature. Anharmonicity, the long free paths of sound waves, any electrons' heat and a film's interfaces are left out.", "known_error": "It usually reads low, and it failed its check on changes. For about 35 chalcogenide glasses and films at room temperature, it gave a median of about 0.75 of the measured value, and 0.6 to 1.15 for eight in ten. Most bulk selenides read about 0.7, as did Ge₂Sb₂Te₅, the best-measured film, while one laboratory's films and two Te-rich glasses mostly read high. It followed the changes among bulk Ge–Ga–Se glasses, but among like tellurides it did worse than assuming none. Other temperatures are unchecked, and many such glasses soften or crystallise below 600 K.", "at_300_k_w_per_m_k": 0.187, "along_x_y_and_z_at_300_k_w_per_m_k": [0.17, 0.199, 0.191], "by_temperature_w_per_m_k": {"100 K": 0.166, "150 K": 0.178, "200 K": 0.183, "250 K": 0.185, "300 K": 0.187, "400 K": 0.188, "500 K": 0.189, "600 K": 0.189}}, "run_times": ["r²SCAN+rVV10 relaxation, perturbation theory and Allen–Feldman sums in our DFT code (100 atoms): 857 s on 16 vCPUs (AMD EPYC)."]}